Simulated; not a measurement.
{"formula": "BaZn2(AsO4)2", "space_group": "R-3", "property": "effective masses", "method": {"name": "r²SCAN without spin–orbit coupling or phonons, as the bare bands' conductivity masses, averaged over each edge's carriers at 300 K", "program": "The DFT code and BoltzTraP2 26.3.1", "known_error": "In our tests against HSE06 with spin–orbit coupling, r²SCAN's mean masses were 8% off for the electrons of 12 semiconductors and 13% off for the holes of nine, which were mostly too light."}, "notes": ["A carrier's mass is the harmonic mean over directions.", "The distance to the next band is the least at one k-point, among the states within 0.1 eV of the edge.", "Coordinates of k are in the reciprocal axes of the conventional cell.", "The remaining notes are on the crystal's structure and ground state.", "The gap in r²SCAN is typically 20 to 30% too narrow, by our tests."], "caution": "Some of these results are doubtful; see the notes after them.", "values": {"electron_mass_mₑ": 0.4, "electron_masses_by_direction_mₑ": {"in the ab plane": 0.36, "along c": 0.49}, "electron_density_of_states_mass_mₑ": 0.39, "effective_density_of_conduction_states_at_300_K_per_cm3": 6.2e+18, "conduction_bottom_at": "Γ", "distance_to_the_next_conduction_band_eV": 2.1, "hole_mass_mₑ": 2.7, "hole_masses_by_direction_mₑ": {"in the ab plane": 1.9, "along c": 17}, "hole_density_of_states_mass_mₑ": 7.2, "effective_density_of_valence_states_at_300_K_per_cm3": 4.9e+20, "valence_top_at": "near k = (0.32, 0.34, 0)", "distance_to_the_next_valence_band_eV": 0.0}, "structure": {"cell": {"a": 5.017, "c": 23.464}, "sites": [["Ba", "3a", 0, 0, 0], ["Zn", "6c", 0, 0, 0.1715], ["As", "6c", 0, 0, 0.4252], ["O", "6c", 0, 0, 0.3544], ["O", "18f", -0.0034, 0.3466, 0.7815]], "relaxed_in": "r²SCAN", "starting_structure": "a calculated one from the Open Quantum Materials Database"}, "ground_state": {"method": "r²SCAN", "program": "dft", "energy_above_hull_meV_per_atom": 13, "magnetic_order": "none"}, "notes_on_the_results": {"notes": ["HSE06 puts the valence top at Γ, so the holes' masses may differ from these.", "The remaining notes are on the crystal's structure and ground state.", "The crystal lies 13 meV per atom above another structure of this formula, a measured one (COD 9004481) in space group P2_1/c."]}, "run_times": {"this_property": ["r²SCAN single point with band energies, 4 runs (13 atoms, 64 k-points): from 6 s (bands at 3 k-points) to 15 s (bands at 56 k-points) on 4 vCPUs (AMD EPYC), summing to 41 s.", "r²SCAN single point with band energies, 3 runs (13 atoms, 64 k-points): from 12 s to 21 s (both of those: bands at 320 k-points) on 16 vCPUs (AMD EPYC), summing to 50 s.", "BoltzTraP2, band interpolation and Boltzmann transport (13 atoms, 5 bands, 384 irreducible k-points): 25 s on 4 vCPUs (Intel Xeon).", "Together these used 18 vCPU-minutes."]}}